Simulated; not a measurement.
{"formula": "CaMnCoAs2", "space_group": "Cm", "property": "relaxed structure and formation energy", "method": {"name": "r²SCAN", "program": "dft", "known_error": "On magnetic metals in our tests, it missed measured formation enthalpies by 0.08 eV per atom and volumes by 2% on average. Its competing phases and elements may have used any of our builds. Put on one zero, their energies agreed within 0.13 meV per atom in nine of ten, but about one magnetic run in fifty ended in another state."}, "notes": ["A learned potential took the relaxation's first steps, and DFT finished it. No distortion of lower symmetry was looked for, except any that an order of spins or orbitals brings, so the crystal may be unstable against one.", "The hull is built from a list of measured and predicted phases of these elements, in the same method. Most of those were relaxed by a learned potential and then loosely by DFT, which in a few left the potential's cell as it was.", "In our tests the cohesive energies of 22 transition metals missed by 0.4 eV per atom on average, and a compound carries its elements' errors in proportion.", "The states at the Fermi level are averaged over about 0.1 eV.", "A label such as As1 counts that element's sites, in the structure's order.", "Our list of phases has no other structure of this formula, so none was compared.", "r²SCAN puts the magnetic metals Cr, Fe and Co too low in energy beside many of their compounds, so one that has been made can seem unstable, most of all where that element is among its competing phases. In our tests, the formation energies of CoSb, Co₂P, Zr₂Co, HfCo₂, FeGe, FeSi and Cr₃Si lay about 0.1 to 0.2 eV per atom above measured ones, but those of Pt's alloys with Cr or Fe (CrPt₃, FePt, FePt₃ and Fe₃Pt) lay about as far below.", "r²SCAN can give a metal moments that are too large, or that the real one lacks, and can choose the wrong order."], "values": {"formation_energy_eV_per_atom": -0.673, "energy_above_hull_meV_per_atom": 85, "cohesive_energy_eV_per_atom": 3.83, "band_gap_eV": 0.0, "states_at_fermi_level_per_eV_per_atom": 0.32, "unenhanced_sommerfeld_coefficient_mJ_per_K2_per_mol_of_atoms": 0.76, "density_g_per_cm3": 5.02, "volume_Å3_per_atom": 20.08, "magnetic_order": "antiferromagnetic", "kind_of_order_is_decided_in_this_method": true, "net_moment_μB_per_formula_unit": 0.0, "dimensions_of_bonding": 3, "is_polar": true, "nearest_neighbours_Å": {"Co–As": 2.42, "Mn–As": 2.45, "Ca–As": 3.0}, "neighbours": {"Ca": "6 As (2 at 3.00, 2 at 3.02 and 2 at 3.05 Å) [CaAs₆ trigonal prism]", "Mn": "4 As (2 at 2.45, 1 at 2.50 and 1 at 2.52 Å) and 4 Co (2 at 2.70 and 2 at 2.85 Å) [MnAs₄ tetrahedron, angles 102 to 114°]", "Co": "4 As (1 at 2.42, 1 at 2.46 and 2 at 2.51 Å) and 4 Mn (2 at 2.70 and 2 at 2.85 Å) [CoAs₄ tetrahedron, angles 103 to 114°]", "As1": "2 Mn at 2.50 and 2.52 Å, 2 Co at 2.51 Å and 4 Ca (2 at 3.02 and 2 at 3.05 Å)", "As2": "2 Co at 2.42 and 2.46 Å, 2 Mn at 2.45 Å and 2 Ca at 3.00 Å"}, "shortest_distances_of_other_pairs_Å": {"Ca–Co": 3.35, "Ca–Mn": 3.43, "Ca–Ca": 3.91, "Mn–Mn": 3.91, "Co–Co": 3.91}, "lowest_mixture_of_other_formulas": [{"formula": "CaMn2As2", "space_group": "P-3m1", "share_of_atoms": 0.5, "formation_energy_eV_per_atom": -0.918, "structure_is_from": "the Materials Project"}, {"formula": "CaAs", "space_group": "P-62m", "share_of_atoms": 0.2, "formation_energy_eV_per_atom": -1.288, "structure_is_from": "the Materials Project"}, {"formula": "CoAs2", "space_group": "P2_1/c", "share_of_atoms": 0.15, "formation_energy_eV_per_atom": -0.277, "structure_is_from": "the Materials Project"}, {"formula": "Co", "share_of_atoms": 0.15}], "energy_above_that_mixture_meV_per_atom": 85}, "structure": {"cell": {"a": 13.043, "b": 3.945, "c": 3.905, "beta": 91.89}, "sites": [["Ca", "2a", 0, 0, 0], ["Mn", "2a", 0.2843, 0, 0.9746], ["Co", "2a", 0.7861, 0, 0.5021], ["As", "2a", 0.4052, 0, 0.4834], ["As", "2a", 0.6736, 0, 0.9953]], "relaxed_in": "r²SCAN", "before_relaxation": {"source": "a calculated one from the Alexandria database", "space_group": "I-4m2", "cell": {"a": 3.981, "c": 10.616}, "sites": [["Ca", "2a", 0, 0, 0], ["Mn", "2c", 0, 0.5, 0.25], ["Co", "2d", 0, 0.5, 0.75], ["As", "4e", 0, 0, 0.3628]]}}, "notes_on_the_results": {"notes": ["The crystal's relaxation began in space group I-4m2 with 5 atoms in the primitive cell, and didn't keep that symmetry.", "Through its 6 As, Ca shares faces with 2 Ca, edges with 2 Ca, 3 Mn and 2 Co, and corners with 4 Ca (Ca–As–Ca 132°), 6 Mn and 8 Co. Through its 4 As, Mn shares edges with 3 Ca and 4 Co, and corners with 6 Ca and 4 Mn (Mn–As–Mn 102 to 107°). Through its 4 As, Co shares edges with 2 Ca and 4 Mn, and corners with 8 Ca and 4 Co (Co–As–Co 103 to 106°).", "The formation energy is relative to fcc Ca, antiferromagnetic δ-Mn (lower in r²SCAN than its usual form), ferromagnetic fcc Co (lower in r²SCAN than its usual form) and black As (not its usual form)."]}, "run_times": {"relaxation_and_ground_state": ["The learned potential PET-OMat, first guess at the structure, which DFT may not use (5 atoms): 8 s on 4 vCPUs (AMD EPYC).", "r²SCAN single point, 26 runs (spin-polarised): from 9 s (5 atoms, 400 k-points, light settings) to 59 s (10 atoms, 196 k-points, light settings) on 4 vCPUs (Intel Xeon), summing to 10 min.", "r²SCAN single point, 11 runs (spin-polarised): from 19 s (10 atoms, 288 k-points, light settings) to 68 s (20 atoms, 128 k-points, light settings) on 16 vCPUs (Intel Xeon), summing to 6.5 min.", "r²SCAN relaxation, 5 runs (5 atoms, spin-polarised): from 21 s (400 k-points, 6 steps) to 45 s (512 k-points, 9 steps) on 4 vCPUs (Intel Xeon), summing to 2.9 min.", "r²SCAN relaxation, 7 runs (spin-polarised): from 36 s (10 atoms, 200 k-points, 3 steps) to 3.5 min (10 atoms, 200 k-points, 5 steps) on 16 vCPUs (Intel Xeon), summing to 11 min.", "r²SCAN single point with band energies (10 atoms, 525 k-points, bands at 296 k-points, spin-polarised): 3.8 min on 16 vCPUs (Intel Xeon).", "Together these used 6.5 vCPU-hours."]}}